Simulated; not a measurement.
{"formula": "Rb4OSe", "space_group": "Fddd", "property": "band gap", "method": {"name": "HSE06, without phonons or spin–orbit coupling, but for the values that name the coupling", "program": "dft", "known_error": "In our tests on 150 semiconductors to which it gave 1 to 4 eV, HSE06 missed the measured gap by 0.3 eV on average, and was up to about 1 eV too narrow in ionic ones."}, "structure": {"origin_choice": 2, "cell": {"a": 9.954, "b": 11.358, "c": 14.289}, "sites": [["Rb", "32h", 0.088, 0.3746, 0.501], ["O", "8a", 0.125, 0.125, 0.125], ["Se", "8b", 0.125, 0.125, 0.625]], "relaxed_in": "r²SCAN+rVV10", "starting_structure": "a calculated one from the Alexandria database"}, "values": {"band_gap_eV": 2.4, "gap_type": "direct", "valence_top_at": "Γ", "conduction_bottom_at": "Γ", "least_direct_gap_eV": 2.4, "band_gap_with_spin_orbit_eV": 2.4}, "ground_state": {"method": "r²SCAN+rVV10", "program": "dft", "energy_above_hull_meV_per_atom": 74, "band_gap_eV": 1.53, "magnetic_order": "none"}, "notes_on_the_results": {"notes": ["Spin–orbit coupling doesn't change the gap in r²SCAN on this structure, and so is taken not to change HSE06's."]}, "run_times": {"this_property": ["HSE06 single point with band energies (12 atoms, 3×3×3 k-mesh, bands at 5 k-points): 39 s on 16 vCPUs (Intel Xeon).", "r²SCAN single point, 2 runs (12 atoms): 10 s (3×3×3 k-mesh) and 21 s (96 k-points) on 4 vCPUs (Intel Xeon).", "r²SCAN single point with band energies (12 atoms, 3×3×3 k-mesh, bands at 57 k-points): 7 s on 16 vCPUs (AMD EPYC).", "r²SCAN single point with band energies, 2 runs (12 atoms, 3×3×3 k-mesh): 12 s (bands at 6 k-points) and 16 s (bands at 16 k-points) on 4 vCPUs (Intel Xeon).", "r²SCAN+SOC single point with band energies (12 atoms, 3×3×3 k-mesh, with a search for the band edges over many further k-points): 15 s on 16 vCPUs (Intel Xeon).", "Together these used 20 vCPU-minutes.", "Of these, the runs added for a study of the band edges with spin–orbit coupling (methods run: r²SCAN, r²SCAN+SOC) used 9.8 vCPU-minutes.", "A calculation may also rest on runs that weren't added for it."]}}